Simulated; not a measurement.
{"material": "amorphous SiO₂/largely crystalline HfO₂ with an oxide layer of 50% Ga and 50% In, at 10.9×10¹⁴ cations/cm²", "family": "thinner and thicker dipole layers between amorphous silica and largely crystalline hafnia", "design": {"dopant": "In", "codopant": "Ga", "share": 50, "cations": 12}, "added_cations_1e14_per_cm2": {"Ga": 5.44, "In": 5.44}, "method": "Learned potentials made this structure. NEP89 quenched the two films, and PET-MAD relaxed them, and then, with every mass set to 25 u, melted the middle of the stack at 5000 K, held it at 3200 K for 4.5 ps, cooled it to 1400 K in 9 ps and then to 100 K, and relaxed it. r²SCAN at 500 eV (PAW, Γ point, dipole correction) then relaxed it for up to 12 steps, towards 0.12 eV/Å. Atoms tagged 0 stayed where the potentials put them, and those tagged 2 moved as one body. The undoped stacks' and crystalline oxides' values were calculated beforehand in the DFT code, with the same PAW files. A threshold shift is the vacuum step of a blank, which is the same stack with a layer of HfO₂, less this stack's. The blank's layer has as many cations as this one. What HSE06 adds to the blank is taken from a blank with eight. No cell was tested for whether bonds still join the silica to the hafnia.", "check_against_measurements": "At this dose the method failed its check. With La, Al and Y, mean shifts from the blank were 0.37 V off, where predicting no shift gives 0.29, though the three came out in the measured order. From the stack with no layer, which wasn't the check's zero, they were 0.20 V off. The measured values were interpolated or scaled from other doses, and the other elements and quantities are unchecked at this one. No measured shift was compared for Ga. No measured shift was compared for In.", "limits": "There is no silicon channel, gate metal or fixed charge, and the layer was put at the interface by hand. The potentials have no explicit long-range electrostatics. PET-MAD's energies favour large dipoles more than r²SCAN's do, so it probably exaggerates differences between layers. The slab's free faces can set its gap. The melt's height is fixed by an assumed volume for each oxide, which the added thickness mostly repeats.", "note": "This is one small glass. Its step scatters from glass to glass by 0.6 to 1.2 V, depending on the layer, so only the mean of many is a prediction. A state's shares are as the DFT code divides it among the atoms, and another division would give other shares.", "zero_of_the_shifts": "The blank only adds HfO₂ to HfO₂, which should shift nothing, yet its vacuum step lies 0.41 ± 0.05 V from that of the stack with no layer, for an unknown cause. So the zero of these shifts is unsure by about that much, and those from the blank were mostly more negative than the measured ones. This layer's mean shift is negative from the blank and positive from the stack with no layer, so the calculation doesn't show which way it moves a threshold.", "threshold_shift_of_all_cells_V": {"mean": -0.045, "standard_error": 0.074, "cells": 126, "mean_from_the_stack_with_no_layer": 0.359}, "r2SCAN": {"vacuum_step_hafnia_less_silica_eV": -2.047, "slab_gap_eV": 2.495, "highest_filled_state_shares": {"Si": 0.01, "O": 0.94, "Hf": 0.0, "In": 0.0, "Ga": 0.04}, "lowest_empty_state_shares": {"Si": 0.01, "O": 0.52, "Hf": 0.05, "In": 0.34, "Ga": 0.08}, "threshold_shift_V": 0.732, "largest_force_left_eV_per_angstrom": 0.096, "dopants": {"Ga": {"effective_coordination_number": 4.2, "oxygen_bond_angstrom": 1.882, "share_of_its_oxygens_on_Si": 0.42, "share_of_its_oxygens_on_Hf": 0.37}, "In": {"effective_coordination_number": 4.5, "oxygen_bond_angstrom": 2.132, "share_of_its_oxygens_on_Si": 0.59, "share_of_its_oxygens_on_Hf": 0.32}}, "Si_O_Si_bridges": 39, "oxygens_on_one_Si": 19, "O_O_bonds": 0}, "structure_from_the_learned_potentials": {"cell_angstrom": [10.5, 10.5, 30.0], "elements": "Si Si Si Si O Si O O O O O O O O Si O Si O O O O Si Si O Si O Si Si O Si O Si O O Si O O Si Si O Si O O O Si O Si O O O O O O O O Si O O O Si O O O O O O Si O O O Si O O O O Hf Hf Hf O O Hf O Hf O Hf O O Hf O O Hf Hf O O Hf Hf O O Hf Hf O O O O Hf O O Hf O Hf O O Hf O O O O O O O Hf O O O O Hf Hf O O O O O Hf Hf O O O O O O O O Hf Hf O O In In O O O In O Ga Ga O Ga O O O O In Ga O O In O O O Ga O Ga In O", "tags": "101101010100101010011001100100000010100100011100110111110010110101011110122222222111122111122121111111221112212121212212111211212211122212122222111111111111111111111111111111", "positions_angstrom": [[6.45, 4.061, 13.765], [0.029, 0.477, 6.306], [5.616, 0.132, 11.635], [1.462, 1.161, 10.076], [0.359, 4.674, 5.667], [0.624, 3.959, 11.297], [9.82, 3.483, 7.689], [6.41, 10.379, 15.491], [0.684, 6.24, 7.877], [7.019, 0.97, 11.343], [0.181, 1.954, 5.655], [3.672, 9.9, 7.958], [10.104, 7.478, 10.13], [10.15, 7.222, 5.678], [4.77, 3.866, 9.548], [7.643, 7.976, 5.756], [10.324, 6.126, 9.239], [6.54, 6.491, 7.554], [8.519, 3.264, 5.386], [4.864, 10.356, 10.226], [9.576, 8.786, 12.167], [5.299, 6.483, 8.566], [2.772, 0.63, 7.357], [2.771, 8.574, 10.19], [7.085, 2.571, 10.982], [7.267, 3.893, 7.608], [9.726, 9.904, 8.827], [3.401, 4.768, 11.904], [4.418, 3.445, 8.057], [9.18, 8.419, 6.182], [9.658, 9.838, 5.507], [4.358, 3.107, 6.487], [4.987, 6.878, 5.475], [2.139, 1.494, 8.585], [1.454, 4.199, 15.821], [1.559, 10.446, 6.515], [7.102, 7.289, 16.221], [0.732, 6.16, 6.246], [6.57, 6.749, 5.966], [5.115, 7.931, 9.302], [3.713, 6.039, 6.138], [9.44, 8.628, 7.802], [3.912, 6.239, 7.742], [4.825, 0.93, 12.813], [4.03, 9.199, 9.427], [2.756, 5.597, 19.073], [8.556, 4.02, 8.563], [9.779, 0.637, 7.751], [4.394, 3.964, 12.926], [7.542, 7.284, 11.069], [2.232, 6.563, 5.745], [0.72, 2.521, 10.534], [5.558, 5.312, 9.643], [8.559, 9.572, 9.909], [8.23, 3.12, 9.919], [8.778, 8.23, 10.828], [7.074, 5.351, 5.315], [8.817, 5.601, 8.886], [9.775, 4.06, 12.146], [9.993, 3.36, 6.078], [0.637, 5.079, 10.132], [5.67, 9.166, 12.407], [3.708, 4.437, 5.79], [0.503, 10.281, 9.764], [3.584, 1.677, 6.398], [3.816, 6.312, 11.861], [7.146, 3.866, 5.984], [3.446, 4.061, 10.42], [2.159, 0.554, 11.396], [5.688, 2.748, 10.196], [9.623, 8.172, 13.745], [5.812, 2.971, 5.753], [7.952, 2.73, 20.361], [0.844, 6.678, 24.632], [7.847, 6.677, 24.625], [4.347, 0.059, 23.154], [6.096, 2.723, 24.255], [7.846, 0.06, 23.156], [6.096, 4.194, 22.862], [9.599, 6.722, 22.669], [9.596, 2.723, 24.261], [1.429, 8.488, 16.919], [4.482, 9.739, 18.832], [4.469, 2.844, 20.861], [0.826, 9.419, 18.504], [6.098, 6.721, 22.669], [9.597, 4.194, 22.871], [2.007, 7.65, 15.217], [6.272, 0.355, 18.953], [4.488, 5.557, 21.018], [8.014, 9.513, 19.344], [7.847, 5.308, 23.152], [7.842, 3.871, 24.682], [0.824, 5.746, 20.948], [0.847, 5.31, 23.157], [4.343, 4.22, 19.426], [2.705, 3.027, 19.078], [9.626, 8.227, 19.094], [1.041, 4.436, 19.184], [2.611, 1.491, 20.5], [0.822, 0.801, 17.102], [8.186, 2.383, 17.285], [2.593, 1.474, 22.672], [2.595, 9.447, 22.871], [9.647, 1.605, 20.676], [0.587, 2.905, 20.384], [9.681, 9.155, 15.042], [0.844, 0.061, 23.158], [6.098, 1.471, 22.672], [6.159, 6.974, 20.53], [2.593, 6.725, 22.674], [2.681, 3.073, 15.838], [4.346, 5.309, 23.153], [9.517, 5.203, 19.072], [4.348, 6.676, 24.628], [4.311, 8.306, 17.456], [9.596, 9.445, 22.866], [4.347, 3.868, 24.68], [4.38, 0.341, 20.881], [6.097, 9.443, 22.865], [6.136, 1.683, 20.507], [0.889, 0.434, 21.104], [7.726, 5.568, 20.94], [0.846, 1.428, 24.632], [7.854, 0.278, 21.027], [9.432, 6.713, 20.496], [2.596, 2.722, 24.258], [5.895, 3.069, 18.663], [7.845, 9.119, 24.682], [0.843, 9.12, 24.683], [4.38, 8.114, 20.342], [2.554, 0.003, 19.055], [2.738, 6.95, 20.589], [2.595, 7.973, 24.259], [4.347, 9.118, 24.682], [0.847, 3.871, 24.685], [8.388, 9.995, 17.234], [7.847, 1.428, 24.631], [4.241, 0.91, 17.38], [4.346, 1.426, 24.627], [2.596, 4.195, 22.869], [9.596, 1.474, 22.675], [6.097, 7.971, 24.255], [9.595, 7.972, 24.255], [1.866, 4.356, 12.311], [9.536, 6.491, 14.098], [5.689, 7.125, 11.943], [6.209, 1.603, 16.795], [7.026, 3.401, 12.381], [7.802, 8.169, 13.9], [7.865, 8.078, 20.886], [4.757, 9.845, 14.34], [9.7, 0.41, 19.067], [2.568, 1.278, 16.55], [9.473, 1.051, 17.236], [3.731, 8.127, 14.579], [7.868, 9.161, 15.615], [0.335, 3.682, 14.8], [6.153, 5.732, 13.573], [3.114, 0.633, 14.881], [7.91, 4.492, 14.601], [3.854, 2.375, 14.044], [5.775, 7.238, 17.467], [5.895, 5.745, 18.699], [6.47, 8.296, 18.865], [1.429, 9.093, 11.635], [5.775, 3.029, 14.894], [0.959, 8.156, 13.515], [0.79, 4.176, 17.29], [9.638, 4.591, 13.846], [1.516, 8.249, 19.949], [7.575, 6.446, 14.6], [7.78, 4.09, 18.769], [2.005, 5.692, 15.465]]}, "structure_after_r2SCAN": {"cell_angstrom": [10.5, 10.5, 30.0], "elements": "Si Si Si Si O Si O O O O O O O O Si O Si O O O O Si Si O Si O Si Si O Si O Si O O Si O O Si Si O Si O O O Si O Si O O O O O O O O Si O O O Si O O O O O O Si O O O Si O O O O Hf Hf Hf O O Hf O Hf O Hf O O Hf O O Hf Hf O O Hf Hf O O Hf Hf O O O O Hf O O Hf O Hf O O Hf O O O O O O O Hf O O O O Hf Hf O O O O O Hf Hf O O O O O O O O Hf Hf O O In In O O O In O Ga Ga O Ga O O O O In Ga O O In O O O Ga O Ga In O", "tags": "101101010100101010011001100100000010100100011100110111110010110101011110122222222111122111122121111111221112212121212212111211212211122212122222111111111111111111111111111111", "positions_angstrom": [[6.907, 4.166, 13.786], [0.029, 0.477, 6.306], [5.806, 0.128, 11.544], [1.499, 1.16, 10.068], [0.359, 4.674, 5.667], [0.682, 3.969, 11.27], [9.82, 3.483, 7.689], [6.912, 10.556, 15.344], [0.684, 6.24, 7.877], [7.179, 1.0, 11.249], [0.181, 1.954, 5.655], [3.672, 9.9, 7.958], [10.194, 7.456, 10.087], [10.15, 7.222, 5.678], [4.797, 3.87, 9.546], [7.643, 7.976, 5.756], [10.33, 6.097, 9.217], [6.54, 6.491, 7.554], [8.519, 3.264, 5.386], [4.988, 10.353, 10.173], [9.92, 8.8, 12.083], [5.299, 6.483, 8.566], [2.772, 0.63, 7.357], [2.884, 8.531, 10.12], [7.172, 2.607, 10.97], [7.267, 3.893, 7.608], [9.726, 9.904, 8.827], [3.449, 4.835, 11.874], [4.418, 3.445, 8.057], [9.18, 8.419, 6.182], [9.658, 9.838, 5.507], [4.358, 3.107, 6.487], [4.987, 6.878, 5.475], [2.139, 1.494, 8.585], [1.88, 4.244, 15.726], [1.559, 10.446, 6.515], [7.652, 7.496, 16.121], [0.732, 6.16, 6.246], [6.57, 6.749, 5.966], [5.212, 7.948, 9.271], [3.713, 6.039, 6.138], [9.44, 8.628, 7.802], [3.912, 6.239, 7.742], [5.055, 0.932, 12.731], [4.127, 9.208, 9.388], [3.429, 5.918, 18.832], [8.556, 4.02, 8.563], [9.779, 0.637, 7.751], [4.424, 4.082, 12.905], [7.738, 7.246, 11.209], [2.232, 6.563, 5.745], [0.772, 2.494, 10.598], [5.585, 5.318, 9.638], [8.604, 9.536, 9.948], [8.302, 3.137, 9.914], [8.934, 8.213, 10.858], [7.074, 5.351, 5.315], [8.817, 5.601, 8.886], [9.868, 4.077, 12.175], [9.993, 3.36, 6.078], [0.635, 5.007, 10.049], [5.946, 9.182, 12.328], [3.708, 4.437, 5.79], [0.525, 10.291, 9.749], [3.584, 1.677, 6.398], [3.918, 6.376, 11.815], [7.146, 3.866, 5.984], [3.472, 4.082, 10.41], [2.297, 0.545, 11.318], [5.744, 2.799, 10.242], [10.035, 8.242, 13.674], [5.812, 2.971, 5.753], [8.72, 3.064, 20.105], [1.57, 7.022, 24.4], [8.574, 7.022, 24.392], [5.073, 0.403, 22.922], [6.822, 3.068, 24.022], [8.573, 0.405, 22.924], [6.823, 4.538, 22.63], [10.325, 7.067, 22.437], [10.322, 3.068, 24.029], [2.018, 8.596, 16.768], [5.182, 10.1, 18.662], [5.197, 3.181, 20.629], [1.456, 9.658, 18.276], [6.824, 7.066, 22.437], [10.323, 4.539, 22.638], [2.468, 7.705, 15.068], [6.986, 0.724, 18.752], [5.173, 5.885, 20.807], [8.673, 9.844, 19.131], [8.573, 5.653, 22.919], [8.569, 4.216, 24.45], [1.53, 6.036, 20.742], [1.573, 5.655, 22.925], [5.056, 4.561, 19.204], [3.417, 3.346, 18.858], [10.257, 8.532, 18.816], [1.748, 4.722, 19.001], [3.305, 1.81, 20.266], [1.423, 0.946, 16.905], [8.846, 2.653, 16.999], [3.319, 1.819, 22.44], [3.322, 9.791, 22.638], [10.373, 1.905, 20.45], [1.338, 3.206, 20.218], [10.159, 9.276, 14.923], [1.571, 0.406, 22.925], [6.824, 1.816, 22.439], [6.841, 7.302, 20.315], [3.319, 7.07, 22.441], [3.144, 3.184, 15.717], [5.073, 5.654, 22.921], [10.235, 5.551, 18.85], [5.074, 7.02, 24.395], [4.926, 8.727, 17.238], [10.322, 9.79, 22.633], [5.074, 4.213, 24.448], [5.087, 0.68, 20.649], [6.824, 9.788, 22.633], [6.875, 2.06, 20.282], [1.604, 0.743, 20.874], [8.444, 5.92, 20.716], [1.572, 1.773, 24.4], [8.572, 0.625, 20.814], [10.143, 7.058, 20.261], [3.322, 3.067, 24.025], [6.655, 3.451, 18.473], [8.571, 9.464, 24.45], [1.57, 9.465, 24.451], [5.031, 8.44, 20.142], [3.202, 0.3, 18.812], [3.408, 7.273, 20.357], [3.321, 8.318, 24.026], [5.073, 9.462, 24.449], [1.573, 4.216, 24.452], [8.952, 10.315, 17.032], [8.573, 1.773, 24.399], [4.932, 1.281, 17.317], [5.072, 1.771, 24.394], [3.323, 4.54, 22.636], [10.322, 1.819, 22.443], [6.823, 8.316, 24.022], [10.322, 8.317, 24.023], [1.888, 4.521, 12.251], [9.901, 6.576, 14.039], [5.806, 7.124, 11.937], [6.846, 1.854, 16.58], [7.196, 3.437, 12.373], [8.228, 8.322, 13.812], [8.559, 8.412, 20.648], [5.207, 9.885, 14.335], [10.358, 0.702, 18.85], [3.201, 1.461, 16.558], [10.112, 1.308, 17.001], [4.224, 8.106, 14.45], [8.37, 9.365, 15.488], [0.721, 3.72, 14.751], [6.481, 5.79, 13.576], [3.654, 0.675, 14.946], [8.311, 4.612, 14.601], [4.235, 2.412, 13.946], [6.312, 7.578, 17.326], [6.466, 6.125, 18.526], [7.08, 8.673, 18.674], [1.59, 9.096, 11.529], [6.165, 3.142, 14.847], [1.332, 8.173, 13.425], [1.253, 4.16, 17.214], [10.047, 4.694, 13.836], [2.103, 8.544, 19.808], [7.95, 6.608, 14.491], [8.6, 4.328, 18.436], [2.363, 5.761, 15.388]]}, "run_times": ["melt and quench of 2 cells with the learned potential PET-MAD, 64 runs (174 atoms): 2,272 to 5,808 s each on 4 vCPUs (AMD EPYC, Intel Xeon).", "r²SCAN relaxation, 127 runs (174 atoms): 98 to 1,355 s each on 16 vCPUs (AMD EPYC, Intel Xeon).", "HSE06 single point, 4 runs (174 atoms): 565 to 763 s each on 16 vCPUs (AMD EPYC)."]}